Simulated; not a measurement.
{"formula": "MnPd8Sn2", "space_group": "Immm", "property": "plasma frequency and Fermi velocity", "method": {"name": "r²SCAN", "program": "The DFT code and BoltzTraP2 26.3.1", "known_error": "In our tests on 28 metals, its plasma frequencies missed the measured ones by 13% in the median and were mostly too high, most of all in the magnets Fe and FeSn, at 1.7 and 2.6 times the measured."}, "notes": ["BoltzTraP2 interpolated the bands from 1782 irreducible k-points. The sums over the Fermi surface are at 300 K, without spin–orbit coupling. The plasma frequency is Drude's, unscreened. All electrons are taken to have one mean free path λ, which isn't calculated. Correlations that make electrons heavier are left out.", "These are the figures of the magnetic order that is given, and can change much with that order.", "The remaining notes are on the crystal's structure and ground state.", "r²SCAN can give a metal moments that are too large, or that the real one lacks, and can choose the wrong order."], "values": {"plasma_frequency_eV": 4.18, "rms_fermi_velocity_1e5_m_per_s": 5.67, "resistivity_times_mean_free_path_1e-16_ohm_m2": 17.2, "lowest_plasma_frequency_eV": 3.85, "highest_plasma_frequency_eV": 4.36, "resistivity_times_mean_free_path_along_best_axis_1e-16_ohm_m2": 15.4, "resistivity_times_mean_free_path_along_worst_axis_1e-16_ohm_m2": 19.1}, "structure": {"cell": {"a": 4.116, "b": 7.259, "c": 12.062}, "sites": [["Mn", "2a", 0, 0, 0], ["Pd", "4h", 0, 0.2148, 0.5], ["Pd", "4j", 0.5, 0, 0.1501], ["Pd", "8l", 0, 0.2648, 0.1603], ["Sn", "4i", 0, 0, 0.319]], "relaxed_in": "r²SCAN", "starting_structure": "a calculated one from the Alexandria database"}, "ground_state": {"method": "r²SCAN", "program": "dft", "energy_above_hull_meV_per_atom": 46, "magnetic_order": "antiferromagnetic"}, "notes_on_the_results": {"notes": ["The plasma frequency is 4.36 eV along a, 4.30 along b and 3.85 along c, with a root mean square of 4.18. On their own k-mesh, these sums have 0.34 states per eV and atom at the Fermi level.", "The resistivity times λ is 15.4 × 10⁻¹⁶ Ω m² along b, 17.6 along a and 19.1 along c, with a harmonic mean of 17.2."]}, "run_times": {"this_property": ["r²SCAN single point with band energies, 23 runs (22 atoms, 240 k-points, spin-polarised): from 66 s (bands at 48 k-points) to 3.9 min (bands at 236 k-points) on 16 vCPUs, summing to 55 min.", "BoltzTraP2, band interpolation and Boltzmann transport, 5 runs (22 atoms): from 10 s (16 bands, 48 irreducible k-points) to 40 s (20 bands, 1,782 irreducible k-points) on 4 vCPUs (AMD EPYC), summing to 85 s.", "Together these used 15 vCPU-hours."]}}